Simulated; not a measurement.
{"formula": "La3Ni", "space_group": "Pnma", "property": "a calculation that gave no result", "of": {"calculation": "a core-hole calculation", "settings": {"element": "La"}}, "method": {"name": "a core-hole calculation in r²SCAN, for the crystal as relaxed in r²SCAN", "program": "VASP 6.6.1"}, "caution": "The crystal's structure or ground state is in some doubt; see the notes after the results.", "structure": {"cell": {"a": 7.104, "b": 10.273, "c": 6.686}, "sites": [["La", "4c", 0.0429, 0.25, 0.1433], ["La", "8d", 0.1615, 0.0695, 0.6754], ["Ni", "4c", 0.379, 0.25, 0.9331]], "relaxed_in": "r²SCAN", "starting_structure": "a calculated one from the Materials Project"}, "ground_state": {"method": "r²SCAN", "program": "our DFT code", "energy_above_hull_meV_per_atom": 0, "magnetic_order": "ferromagnetic", "kind_of_order_is_decided_in_this_method": false}, "notes_on_the_results": {"notes": ["It was stopped before it finished.", "The remaining notes are on the crystal's structure and ground state.", "The magnetic order is undecided, since the lowest states are too close to rank with confidence. DFT often gives a metal weak moments that the real one lacks, so this one's may not be real."]}, "run_times": {"this_calculation": ["VASP, r²SCAN ground state with its core levels (16 atoms, 200 k-points, spin-polarised): 3.1 h on 16 vCPUs (Intel Xeon).", "VASP, r²SCAN ΔSCF core-level binding energy from a ground state and a core-hole run, unfinished (64 atoms, 16 k-points, spin-polarised): 16 h on 16 vCPUs (AMD EPYC).", "Together these used 306 vCPU-hours."]}}